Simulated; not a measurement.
{"formula": "Au2InAlTe4", "space_group": "I-4", "property": "effective masses", "method": {"name": "r²SCAN+rVV10 without spin–orbit coupling or phonons, as the bare bands' conductivity masses, averaged over each edge's carriers at 300 K", "program": "The DFT code and BoltzTraP2 26.3.1"}, "notes": ["A carrier's mass is the harmonic mean over directions.", "The distance to the next band is the least at one k-point, among the states within 0.1 eV of the edge.", "A density-of-states mass gives the effective density of states at 300 K, and can lie under the conductivity mass where a band isn't parabolic.", "Spin–orbit coupling on its heavy atoms can change the masses markedly.", "The remaining notes are on the crystal's structure and ground state.", "The ground state's two gaps alone don't show whether spin–orbit coupling has inverted the bands.", "Without spin–orbit coupling, a narrow gap in r²SCAN+rVV10 of a compound of Sb, Te, Hg or Tl can be too wide as well as too narrow.", "With spin–orbit coupling a gap in r²SCAN+rVV10 is usually too narrow, unless the bands are inverted, so it needn't be nearer the real one than the gap without."], "caution": "Some of these results are doubtful; see the notes after them.", "structure": {"cell": {"a": 6.312, "c": 12.503}, "sites": [["Au", "2a", 0, 0, 0], ["Au", "2c", 0, 0.5, 0.25], ["In", "2b", 0, 0, 0.5], ["Al", "2d", 0, 0.5, 0.75], ["Te", "8g", 0.2375, 0.2502, 0.8694]], "relaxed_in": "r²SCAN+rVV10", "starting_structure": "a calculated one from the Open Quantum Materials Database"}, "values": {"electron_mass_mₑ": 0.039, "electron_masses_by_direction_mₑ": {"in the ab plane": 0.041, "along c": 0.036}, "electron_density_of_states_mass_mₑ": 0.033, "effective_density_of_conduction_states_at_300_K_per_cm3": 1.5e+17, "conduction_bottom_at": "Γ", "distance_to_the_next_conduction_band_eV": 1.63, "hole_mass_mₑ": 0.44, "hole_masses_by_direction_mₑ": {"in the ab plane": 0.49, "along c": 0.36}, "hole_density_of_states_mass_mₑ": 0.66, "effective_density_of_valence_states_at_300_K_per_cm3": 1.3e+19, "valence_top_at": "Γ", "distance_to_the_next_valence_band_eV": 0.0}, "ground_state": {"method": "r²SCAN+rVV10", "program": "dft", "energy_above_hull_meV_per_atom": 46, "magnetic_order": "none"}, "notes_on_the_results": {"notes": ["Spin–orbit coupling may invert these bands, which would make these masses false.", "The gap of these bands, 0.21 eV, is well under HSE06's with spin–orbit coupling, 0.42, so a light band's mass is probably too light."], "on_the_method": {"known_error": "These bands' gap is far from HSE06's, which our tests don't cover, and a light band's mass can then be off by a factor of two or more."}}, "run_times": {"this_property": ["r²SCAN+rVV10 single point with band energies (8 atoms, 5×5×5 k-mesh, bands at 34 k-points): 21 s on 4 vCPUs (AMD EPYC).", "r²SCAN+rVV10 single point with band energies, 5 runs (8 atoms, 5×5×5 k-mesh): from 13 s (bands at 149 k-points) to 22 s (bands at 264 k-points) on 16 vCPUs (AMD EPYC), summing to 88 s.", "BoltzTraP2, band interpolation and Boltzmann transport (8 atoms, 4 bands, 684 irreducible k-points): 14 s on 4 vCPUs (AMD EPYC).", "Together these used 26 vCPU-minutes."]}}